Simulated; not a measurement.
{"formula": "Mg3TeO6", "space_group": "R3", "property": "Bader charges", "method": {"name": "r²SCAN, with Bader's analysis of the density", "program": "our DFT code", "known_error": "In our tests on over 100 crystals, our DFT code's and VASP's mean charges of an element differed by 0.01 e in the median, and by about 0.3 e at most, in perchlorates, where our DFT code's match a calculation with all the electrons."}, "notes": ["A Bader charge is not an oxidation state: in a salt it's usually smaller, and in an alloy it also counts how the atoms share the space.", "Our own script averages the atoms' charges, and gives any maximum of the density on a bond between two like atoms of a non-metal or metalloid to those atoms.", "The values leave out spin–orbit coupling.", "The remaining notes are on the crystal's structure and ground state.", "The gap in r²SCAN is typically 20 to 30% too narrow, by our tests."], "caution": "The crystal's structure or ground state is in some doubt; see the notes after the results.", "structure": {"cell": {"a": 5.146, "c": 13.839}, "sites": [["Mg", "3a", 0, 0, 0], ["Mg", "3a", 0, 0, 0.2104], ["Mg", "3a", 0, 0, 0.4938], ["Te", "3a", 0, 0, 0.6991], ["O", "9b", 0.0352, 0.6983, 0.7698], ["O", "9b", 0.0451, 0.372, 0.2761]], "relaxed_in": "r²SCAN", "starting_structure": "a calculated one from the Open Quantum Materials Database"}, "values": {"mean_charges_e": {"Mg": 1.76, "Te": 3.43, "O": -1.45}, "mean_basin_volumes_Å3": {"Mg": 4.7, "Te": 8.4, "O": 13.9}}, "ground_state": {"method": "r²SCAN", "program": "our DFT code", "energy_above_hull_meV_per_atom": 10, "magnetic_order": "none"}, "notes_on_the_results": {"notes": ["The remaining notes are on the crystal's structure and ground state.", "The crystal lies 10 meV per atom above another structure of this formula, one from the Materials Project in space group R-3."]}, "run_times": {"this_property": ["Our DFT code, r²SCAN single point with Bader charges (10 atoms, 7×7×7 k-mesh): 13 s on 4 vCPUs (AMD EPYC)."]}}